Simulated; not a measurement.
{"formula": "LiGaS2", "space_group": "Pna2_1", "property": "the band gap in LAK, TASK, mTASK or HLE17, semilocal stand-ins for a hybrid", "method": {"name": "a meta-GGA made for gaps, starting from the crystal as relaxed in r²SCAN", "program": "VASP 6.6.1", "settings": {"functional": "LAK"}, "run_in": "LAK", "in_general": "Each meta-GGA is self-consistent on the ground state's structure and magnetic order, without spin–orbit coupling. In our tests against measured gaps, mean errors for s–p semiconductors and wide-gap insulators were: TASK +0.1 and −0.5 eV, mTASK +0.4 and +0.5, LAK −0.2 and −2.4, HLE17 −0.3 and −1.7, and r²SCAN −0.6 and −2.5. All were low for oxides with empty d shells, and TASK averaged −0.7 in oxides and fluorides. VASP gives the levels, and our own scripts find the band edges. Any check in GPAW calls Libxc through a wrapper of our own for LAK and HLE17, and makes some of its PAW files afresh."}, "values": {"band_gap_in_LAK_in_eV": 4.04, "excess_of_the_least_direct_gap_over_the_band_gap_in_LAK_in_eV": 0}, "structure": {"cell": {"a": 6.532, "b": 7.87, "c": 6.244}, "sites": [["Li", "4a", 0.0854, 0.1224, 0], ["Ga", "4a", 0.0734, 0.626, 0.0037], ["S", "4a", 0.0663, 0.6163, 0.3699], ["S", "4a", 0.0944, 0.1363, 0.3892]], "relaxed_in": "r²SCAN", "starting_structure": "a measured one from the Crystallography Open Database"}, "notes_on_the_results": {"notes": ["Band gap in LAK, by VASP, on the structure that r²SCAN gave: 4.04 eV, direct, at Γ.", "Band gap in r²SCAN itself, by our DFT code in the ground state: 3.66 eV, direct, at Γ."]}, "run_times": {"this_calculation": ["VASP, LAK ground state and band-edge search (16 atoms, 36 k-points): 3.5 min on 16 vCPUs (AMD EPYC)."]}}